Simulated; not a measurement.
{"formula": "BaSnO3", "space_group": "Pm-3m", "property": "relaxed structure and ground state", "method": {"name": "vdW-DF-cx", "program": "VASP 6.6.1", "in_general": "The crystal is relaxed with density functional theory in VASP, a plane-wave PAW code, using vdW-DF-cx, a nonlocal van der Waals functional, with spin. DFT starts from a learned potential's guess (PET-MAD or PET-OMat) where that lies near the starting structure, and from the starting structure too where the guess goes far. A few collinear magnetic orders are tried wherever a moment survives, and the relaxation keeps the starting symmetry unless such an order lowers it. All this is at 0 K, for perfectly ordered crystals, without zero-point energy, spin–orbit coupling or a Hubbard U. VASP gives the energies, forces and stresses, and our own optimiser moves the atoms and the cell, with the stress corrected for the finite cutoff."}, "structure": {"cell": {"a": 4.128}, "sites": [["Ba", "1a", 0, 0, 0], ["Sn", "1b", 0.5, 0.5, 0.5], ["O", "3c", 0, 0.5, 0.5]], "relaxed_in": "vdW-DF-cx", "starting_structure": "a measured one from the Crystallography Open Database", "before_relaxation": {"space_group": "Pm-3m", "cell": {"a": 4.108}, "sites": [["Ba", "1a", 0, 0, 0], ["Sn", "1b", 0.5, 0.5, 0.5], ["O", "3c", 0, 0.5, 0.5]]}}, "values": {"volume_Å3_per_atom": 14.07, "density_g_per_cm3": 7.17, "formation_energy_eV_per_atom": -2.374, "band_gap_eV": 0.85, "least_direct_gap_eV": 1.33, "magnetic_order": "none"}, "measured": ["Measured at an unlisted temperature: a = 4.108 Å (Megaw, Proceedings of the Physical Society, London 58, 133, 1946; COD 1538370). Cells that old were often given in kX units, and so may be 0.2% too short. The relaxed volume is 1.5% larger."], "notes_on_the_results": {"notes": ["Relaxed BaSnO₃: space group Pm-3m, 5 atoms in the primitive cell, 14.07 Å³ per atom, 7.17 g/cm³", "Neighbours: Ba has 12 O at 2.92 Å [BaO₁₂ cuboctahedron]. Sn has 6 O at 2.06 Å [SnO₆ octahedron]. O has 2 Sn at 2.06 Å (180° apart) and 4 Ba at 2.92 Å. The shortest Ba–Sn distance is 3.58 Å.", "Formation energy: −2.374 eV per atom, from bcc Ba (space group Im-3m), white Sn (space group I4_1/amd; vdW-DF-cx puts this form 56 meV per atom lower than grey Sn) and O₂ molecules.", "Magnetism: no moments survive from a start with parallel spins.", "Band gap (vdW-DF-cx): 0.85 eV, indirect, from R to Γ. The least direct gap is 1.33 eV, at Γ."]}, "run_times": {"this_calculation": ["VASP, vdW-DF-cx single point, 2 runs (5 atoms): 14 s (5×5×5 k-mesh, spin-polarised, light settings) and 25 s (7×7×7 k-mesh) on 16 vCPUs (AMD EPYC).", "The learned potential PET-OMat, finite-difference Hessian to precondition DFT's relaxation (5 atoms): 7 s on 4 vCPUs (AMD EPYC).", "VASP, vdW-DF-cx relaxation (5 atoms, 128 k-points, 3 steps): 41 s on 16 vCPUs (AMD EPYC).", "VASP, vdW-DF-cx single point with band energies (5 atoms, 7×7×7 k-mesh, bands at 83 k-points): 43 s on 16 vCPUs (AMD EPYC).", "Together these used 33 vCPU-minutes."]}}